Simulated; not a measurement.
{"formula": "La2RuZn3", "space_group": "R-3m", "property": "electric field gradients and quadrupole couplings", "method": {"name": "r²SCAN", "program": "dft", "known_error": "In our tests on 74 crystals, 83 quadrupole couplings of various elements lay typically 10% from the measured ones, and within 25% four times in five, though small ones can be far off."}, "notes": ["The gradients are for atoms at rest. Vzz is the tensor's principal value of largest size. A coupling is the size of eQVzz/h, for the isotope's tabulated quadrupole moment Q (Stone, IAEA, INDC(NDS)-0833, 2021)."], "caution": "Some of these results are doubtful; see the notes after them.", "structure": {"cell": {"a": 5.417, "c": 14.03}, "sites": [["La", "6c", 0, 0, 0.3696], ["Ru", "3a", 0, 0, 0], ["Zn", "9d", 0.5, 0, 0.5]], "relaxed_in": "r²SCAN", "starting_structure": "a calculated one from the Alexandria database"}, "values": {"sites": {"La": {"Vzz_1e21_V_per_m2": -2.17, "asymmetry": 0.0, "Vzz_axis": "along c", "isotope": "139La", "quadrupole_coupling_size_MHz": 10.8, "highest_NQR_line_MHz": 2.31}, "Ru": {"Vzz_1e21_V_per_m2": 0.27, "asymmetry": 0.0, "isotope": "101Ru", "quadrupole_coupling_size_MHz": 2.97, "highest_NQR_line_MHz": 0.89}, "Zn": {"Vzz_1e21_V_per_m2": -3.41, "asymmetry": 0.0, "isotope": "67Zn", "quadrupole_coupling_size_MHz": 10.1, "highest_NQR_line_MHz": 3.02}}}, "ground_state": {"method": "r²SCAN", "program": "dft", "energy_above_hull_meV_per_atom": 95, "magnetic_order": "none"}, "notes_on_the_results": {"notes": ["At Ru and Zn, a coarser mesh of k-points may change the gradient by up to a quarter, or by 0.04 × 10²¹ V/m² where it is small."]}, "run_times": {"this_property": ["r²SCAN single point with electric field gradients (6 atoms, 15×15×15 k-mesh): 14 s on 16 vCPUs (Intel Xeon).", "r²SCAN single point with electric field gradients (6 atoms, 12×12×12 k-mesh): 25 s on 4 vCPUs (Intel Xeon).", "Together these used 5.4 vCPU-minutes."]}}